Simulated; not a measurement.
{"formula": "IrPtB", "space_group": "P2_1/m", "property": "electric field gradients and quadrupole couplings", "method": {"name": "r²SCAN", "program": "dft", "known_error": "These runs use's own PAW data, which differ from the ground state's."}, "notes": ["The gradients are for atoms at rest. Vzz is the tensor's principal value of largest size. A coupling is the size of eQVzz/h, for the isotope's tabulated quadrupole moment Q (Stone, IAEA, INDC(NDS)-0833, 2021).", "Spin–orbit coupling is left out, which can move the gradients at and beside Ir and Pt. In our tests it moved some heavy elements' by next to nothing, and Bi's in Bi₂Se₃ by over half.", "We haven't compared a gradient at Pt with measurement, so the known error doesn't cover it."], "caution": "Some of these results are doubtful; see the notes after them.", "structure": {"cell": {"a": 4.752, "b": 2.834, "c": 5.682, "beta": 90.1}, "sites": [["Ir", "2e", 0.243, 0.25, 0.4973], ["Pt", "2e", 0.2451, 0.25, 0.9999], ["B", "2e", 0.5902, 0.25, 0.2588]], "relaxed_in": "r²SCAN", "starting_structure": "a calculated one from the Alexandria database"}, "values": {"sites": {"Ir": {"Vzz_1e21_V_per_m2": 3.52, "asymmetry": 0.67, "Vzz_axis": "along b", "isotope": "191Ir", "quadrupole_coupling_size_MHz": 69.5, "highest_NQR_line_MHz": 37.3}, "Pt": {"Vzz_1e21_V_per_m2": -2.75, "asymmetry": 0.9}, "B": {"Vzz_1e21_V_per_m2": -0.4, "asymmetry": 0.02, "isotope": "11B", "quadrupole_coupling_size_MHz": 0.397, "highest_NQR_line_MHz": 0.199}}}, "ground_state": {"method": "r²SCAN", "program": "dft", "energy_above_hull_meV_per_atom": 62, "magnetic_order": "none"}, "notes_on_the_results": {"notes": ["At Ir, a coarser mesh of k-points changes the gradient by 12%.", "By Löwdin's projections in the DFT code, Ir's d orbitals hold 7.85 electrons, and dxy + dx²−y² − (dxz + dyz)/2 − dz² is +0.06, with z along the axis of Vzz. These counts move charge from anions to cations, so they compare only between sites with like neighbours, and to about 0.03 electron. A positive imbalance makes Vzz more positive, but uneven p orbitals, which aren't counted, often outweigh it.", "The gradient at Pt is what is left of large parts that cancel.", "The gradient at Ir is less sure than the known error says.", "At Pt and B, a coarser mesh of k-points may change the gradient by up to a quarter, or by 0.04 × 10²¹ V/m² where it is small.", "Where the asymmetry is near 1, Vzz's sign and axis say little.", "The remaining notes are on the crystal's structure and ground state.", "The crystal lies 62 meV per atom above another structure of this formula, one from our own calculations in space group Fddd."]}, "run_times": {"this_property": ["r²SCAN single point with electric field gradients (6 atoms, 4,800 k-points): 1.7 min on 4 vCPUs (Intel Xeon).", "r²SCAN single point with electric field gradients on a coarser k-mesh as a check (6 atoms, 2,304 k-points): 42 s on 4 vCPUs (Intel Xeon).", "r²SCAN single point (6 atoms, 1,120 k-points): 60 s on 4 vCPUs (Intel Xeon).", "Together these used 14 vCPU-minutes."]}}